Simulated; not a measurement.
{"formula": "CsBC3BrF9", "space_group": "P2_13", "property": "spin–orbit splittings at the band edges", "method": {"name": "r²SCAN with spin–orbit coupling", "program": "dft", "known_error": "In our tests on 11 semiconductors with no atom heavier than tellurium, r²SCAN's split-off energies were typically 5% under the measured ones (in Carrier and Wei, arXiv:cond-mat/0403409), while its gaps are usually too narrow, and its spin splittings have had only one test against measurement (Sakano et al., arXiv:1205.3005)."}, "notes": ["The bands, and so the gap, were made self-consistent with spin–orbit coupling, with no atom moved.", "The remaining notes are on the crystal's structure and ground state.", "The gap of a halide in r²SCAN is typically 25 to 35% too narrow, by our tests."], "values": {"r²SCAN_gap_without_the_coupling_eV": 6.69, "r²SCAN_gap_with_the_coupling_eV": 6.55, "valence_top_at": "R", "conduction_bottom_at": "Γ", "valence_spin_splitting_meV": 0, "valence_spin_splitting_coefficient_α_eV_Å": "under 0.05", "conduction_spin_splitting_meV": 0, "conduction_spin_splitting_coefficient_α_eV_Å": "under 0.05"}, "structure": {"cell": {"a": 9.842}, "sites": [["Cs", "4a", 0.048, 0.048, 0.048], ["B", "4a", 0.5096, 0.5096, 0.5096], ["C", "12b", 0.0129, 0.9278, 0.6433], ["Br", "4a", 0.6297, 0.6297, 0.6297], ["F", "12b", 0.0094, 0.7361, 0.9507], ["F", "12b", 0.051, 0.3054, 0.8472], ["F", "12b", 0.0933, 0.193, 0.3599]], "relaxed_in": "r²SCAN", "starting_structure": "a measured one from the Crystallography Open Database"}, "ground_state": {"method": "r²SCAN", "program": "dft", "energy_above_hull_meV_per_atom": 368, "magnetic_order": "none"}, "notes_on_the_results": {"notes": ["Without the coupling, neither edge is a threefold level that lies clear of the other bands, so no split-off energy is given.", "Spins at the valence edge: the band's two branches lie within 1 meV of each other. Near R they have no splitting that is linear in k, or one with a coefficient under 0.05 eV Å.", "Spins at the conduction edge: the band's two branches lie within 1 meV of each other. Near Γ they have no splitting that is linear in k, or one with a coefficient under 0.05 eV Å."]}, "run_times": {"this_property": ["r²SCAN+SOC single point with band energies (60 atoms, 3×3×3 k-mesh, with a search for the band edges over many further k-points): 4.0 min on 16 vCPUs (AMD EPYC)."]}}